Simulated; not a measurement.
{"formula": "SrPd3Sn", "space_group": "Imma", "property": "electric field gradients and quadrupole couplings", "method": {"name": "r²SCAN", "program": "our DFT code", "known_error": "In our tests on 74 crystals, 83 quadrupole couplings of various elements lay typically 10% from the measured ones, and within 25% four times in five, though small ones can be far off."}, "notes": ["The gradients are for atoms at rest. Vzz is the tensor's principal value of largest size. A coupling is the size of eQVzz/h, for the isotope's tabulated quadrupole moment Q (Stone, IAEA, INDC(NDS)-0833, 2021). A site's number counts its element's sites in the structure's order.", "Spin–orbit coupling is left out, which can move the gradients at and beside Sn. In our tests it moved some heavy elements' by next to nothing, and Bi's in Bi₂Se₃ by over half."], "caution": "Some of these results are doubtful; see the notes after them.", "values": {"sites": {"Sr": {"Vzz_1e21_V_per_m2": -0.58, "asymmetry": 0.32, "isotope": "87Sr", "quadrupole_coupling_size_MHz": 4.31, "highest_NQR_line_MHz": 0.712}, "Pd1": {"Vzz_1e21_V_per_m2": -6.54, "asymmetry": 0.6, "Vzz_axis": "along b", "isotope": "105Pd", "quadrupole_coupling_size_MHz": 104, "highest_NQR_line_MHz": 29.5}, "Pd2": {"Vzz_1e21_V_per_m2": -8.62, "asymmetry": 0.3, "Vzz_axis": "at 36° to its shortest bond (to Sn)", "isotope": "105Pd", "quadrupole_coupling_size_MHz": 138, "highest_NQR_line_MHz": 40.6}, "Sn": {"Vzz_1e21_V_per_m2": -20.2, "asymmetry": 0.24}}}, "structure": {"cell": {"a": 5.605, "b": 9.154, "c": 8.874}, "sites": [["Sr", "4e", 0, 0.25, 0.4613], ["Pd", "4e", 0, 0.25, 0.8474], ["Pd", "8g", 0.25, 0.5125, 0.25], ["Sn", "4a", 0, 0, 0]], "relaxed_in": "r²SCAN", "starting_structure": "a guess, made by putting other elements into a known structure and scaling its cell"}, "ground_state": {"method": "r²SCAN", "program": "our DFT code", "energy_above_hull_meV_per_atom": 72, "magnetic_order": "none"}, "notes_on_the_results": {"notes": ["By Löwdin's projections, Pd1's d orbitals hold 9.40 electrons, and dxy + dx²−y² − (dxz + dyz)/2 − dz² is +0.13, with z along the axis of Vzz; Pd2's d orbitals hold 9.42 electrons, and dxy + dx²−y² − (dxz + dyz)/2 − dz² is +0.10, with z along the axis of Vzz. These counts move charge from anions to cations, so they compare only between sites with like neighbours, and to about 0.03 electron. A positive imbalance makes Vzz more positive, but uneven p orbitals, which aren't counted, often outweigh it.", "The gradient at Pd1 and Pd2 is what is left of large parts that cancel. In our repeats of gradients over 0.3 × 10²¹ V/m² that passed our other checks, our DFT code's and VASP's sizes differed by over a quarter at 3 of 36 sites of Pd and 12 of 55 of Pt.", "At Sr and Sn, a coarser mesh of k-points may change the gradient by up to a quarter, or by 0.04 × 10²¹ V/m² where it is small."]}, "run_times": {"this_property": ["Our DFT code, r²SCAN single point with electric field gradients, 2 runs (10 atoms): 16 s (864 k-points) and 28 s (2,048 k-points) on 16 vCPUs (AMD EPYC).", "Our DFT code, r²SCAN single point (10 atoms, 384 k-points): 36 s on 4 vCPUs (AMD EPYC).", "Together these used 14 vCPU-minutes."]}}